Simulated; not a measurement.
{"formula": "Zr3PdO", "space_group": "Cmcm", "property": "electric field gradients and quadrupole couplings", "method": {"name": "r²SCAN", "program": "dft", "known_error": "In our tests on 74 crystals, 83 quadrupole couplings of various elements lay typically 10% from the measured ones, and within 25% four times in five, though small ones can be far off."}, "notes": ["The gradients are for atoms at rest. Vzz is the tensor's principal value of largest size. A coupling is the size of eQVzz/h, for the isotope's tabulated quadrupole moment Q (Stone, IAEA, INDC(NDS)-0833, 2021). A site's number counts its element's sites in the structure's order."], "caution": "Some of these results are doubtful; see the notes after them.", "structure": {"cell": {"a": 3.375, "b": 11.203, "c": 9.006}, "sites": [["Zr", "4c", 0, 0.0561, 0.25], ["Zr", "8f", 0, 0.3701, 0.0524], ["Pd", "4c", 0, 0.7569, 0.25], ["O", "4a", 0, 0, 0]], "relaxed_in": "r²SCAN", "starting_structure": "a calculated one from the Open Quantum Materials Database"}, "values": {"sites": {"Zr1": {"Vzz_1e21_V_per_m2": -5.96, "asymmetry": 0.69, "isotope": "91Zr", "quadrupole_coupling_size_MHz": 25.4, "highest_NQR_line_MHz": 7.06}, "Zr2": {"Vzz_1e21_V_per_m2": 1.14, "asymmetry": 0.57, "isotope": "91Zr", "quadrupole_coupling_size_MHz": 4.83, "highest_NQR_line_MHz": 1.37}, "Pd": {"Vzz_1e21_V_per_m2": null}, "O": {"Vzz_1e21_V_per_m2": -0.86, "asymmetry": 0.22, "Vzz_axis": "at 48° to its shortest bond (to Zr)", "isotope": "17O", "quadrupole_coupling_size_MHz": 0.535, "highest_NQR_line_MHz": 0.159}}}, "ground_state": {"method": "r²SCAN", "program": "dft", "energy_above_hull_meV_per_atom": 0, "magnetic_order": "none"}, "notes_on_the_results": {"notes": ["In 10²¹ V/m², Vzz comes out as +11.5 (asymmetry 0.57) at Pd. That isn't given as a value, since it's what is left of large parts that cancel, on which our codes have disagreed.", "By Löwdin's projections, O's p orbital along the axis of Vzz holds 1.65 electrons, and the two across it 1.64 each on average. These counts move charge from anions to cations, so they compare only between sites with like neighbours, and to about 0.03 electron. In our tests an imbalance of under 0.2 electron followed the gradient poorly.", "At Zr1 and Zr2, a coarser mesh of k-points may change the gradient by up to a quarter, or by 0.04 × 10²¹ V/m² where it is small."]}, "run_times": {"this_property": ["r²SCAN single point with electric field gradients, 2 runs (10 atoms): 11 s (1,176 k-points) and 20 s (2,304 k-points) on 16 vCPUs (AMD EPYC).", "r²SCAN single point (10 atoms, 576 k-points): 33 s on 4 vCPUs (AMD EPYC).", "Together these used 10 vCPU-minutes."]}}